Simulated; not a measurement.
{"formula": "TbTm3(PO4)4", "space_group": "Cm", "property": "refractive index and optical absorption", "method": {"name": "r²SCAN by independent particles, moved to HSE06's gap, without excitons, local fields, phonons or spin–orbit coupling", "program": "our DFT code", "known_error": "We have no test with 4f electrons held in the core, and in our tests on 54 other crystals with direct gaps over 1.2 eV, it missed the refractive index measured below the gap by 3% on average."}, "notes": ["The 4f electrons of Tb and Tm are held in the core, so every transition from or to them is missing, and the real crystal can absorb light below these onsets.", "The onsets share the error of HSE06's gap. In our tests on 19 crystals other than halides to which it gave over 6 eV, HSE06 missed the measured gap, mostly an edge of absorption, by 0.65 eV on average, and was usually too narrow.", "The remaining notes are on the crystal's structure and ground state.", "Tb and Tm are calculated as trivalent, with their 4f electrons held in the core, so those moments and levels are left out. Their PAW files are pslibrary's, regenerated with an added f projector that was set by agreement with VASP.", "Tb's filled 4f level can really lie above the anions' bands, and narrow the gap greatly. Tm's empty 4f level may really lie below the conduction band, and narrow the gap.", "The gap in r²SCAN is usually too narrow, unless a real 4f level lies inside it."], "values": {"refractive_index_at_long_wavelengths": 1.73, "electronic_permittivity": 3.0, "refractive_index_at_589_nm": 1.75, "refractive_index_at_589_nm_by_polarisation": {"at 41° from c": 1.72, "along b": 1.72, "at 49° from a": 1.8}, "birefringence_at_long_wavelengths": 0.075, "birefringence_at_589_nm": 0.078, "abbe_number": 76, "onset_of_direct_absorption_at_1_per_μm_eV": 8.3, "onset_above_band_gap_eV": 0.22, "onset_of_direct_absorption_at_10_per_μm_eV": 8.49, "direct_absorption_at_589_nm_per_μm": 0, "efficiency_of_an_ideal_solar_cell_0.5_μm_thick_by_direct_absorption_percent": 0.0}, "structure": {"cell": {"a": 9.075, "b": 6.835, "c": 9.075, "beta": 97.72}, "sites": [["Tb", "2a", 0.0002, 0, 0.0001], ["Tm", "2a", 0.125, 0, 0.6242], ["Tm", "2a", 0.5002, 0, 0.5002], ["Tm", "2a", 0.6254, 0, 0.126], ["P", "2a", 0.252, 0, 0.2516], ["P", "2a", 0.3762, 0, 0.8733], ["P", "2a", 0.7484, 0, 0.7486], ["P", "2a", 0.8742, 0, 0.3769], ["O", "2a", 0.2076, 0, 0.8793], ["O", "2a", 0.2444, 0, 0.4202], ["O", "2a", 0.3832, 0, 0.7047], ["O", "2a", 0.4208, 0, 0.2441], ["O", "2a", 0.7055, 0, 0.3839], ["O", "2a", 0.7399, 0, 0.9172], ["O", "2a", 0.8803, 0, 0.2082], ["O", "2a", 0.9167, 0, 0.7399], ["O", "4b", 0.1677, 0.3237, 0.6681], ["O", "4b", 0.1722, 0.1771, 0.1717], ["O", "4b", 0.4559, 0.3241, 0.4568], ["O", "4b", 0.4566, 0.1745, 0.9555]], "relaxed_in": "r²SCAN", "starting_structure": "a guess, made by putting other elements into another crystal's structure, and relaxing or resizing it with learned potentials"}, "ground_state": {"method": "r²SCAN", "program": "our DFT code", "energy_above_hull_meV_per_atom": 2, "magnetic_order_without_4f_moments": "none"}, "notes_on_the_results": {"notes": ["Every transition is moved up by 1.14 eV, which makes the least direct gap 8.08 eV, as in HSE06. That is also its band gap. The calculated cell is nearly 2 copies of a smaller one, whose bands it folds together, so the least direct gap here may be an indirect gap of that smaller cell.", "The transition across r²SCAN's least direct gap, at Γ in this cell's folded zone, is forbidden or nearly so: its Kane energy 2|p|²/m is under 0.01 eV. The first transition at that point whose mean Kane energy is 1 eV or more lies 0.76 eV higher.", "Some polarisation reaches 1 per μm at 8.29 eV, and at 8.39 eV all of them do, a spread of 0.09 eV. The first polarisation lies along b and the last at 49° from a, 90° apart.", "Up to 15 eV, the mean ε₂, smoothed by 0.1 eV, has peaks of 4.6 at 10.7 eV and 3.9 at 12.6 eV."]}, "run_times": {"this_property": ["Our DFT code, HSE06 single point with band energies (24 atoms, 18 k-points, bands at 6 k-points): 4.1 min on 16 vCPUs (Intel Xeon).", "Our DFT code, r²SCAN single point with independent-particle optics (24 atoms, 63 k-points, 173 bands, k·p interpolation between the k-points): 5.0 min on 4 vCPUs (Intel Xeon).", "Our DFT code, r²SCAN single point with independent-particle optics (24 atoms, 63 k-points, 1 k-point for the optics, 69 empty bands): 72 s on 4 vCPUs (Intel Xeon).", "Together these used 90 vCPU-minutes."]}}